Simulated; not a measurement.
{"formula": "Li4Sc3InS8", "space_group": "R-3m", "property": "relaxed structure and formation energy", "method": {"name": "r²SCAN", "program": "dft", "known_error": "On compounds other than oxides and halides in our tests, it missed measured formation enthalpies by 0.06 eV per atom and volumes by 1.6% on average. Its competing phases and elements may have used any of our builds. Put on one zero, their energies agreed within 0.13 meV per atom in nine of ten, but about one magnetic run in fifty ended in another state."}, "notes": ["A learned potential took the relaxation's first steps, and DFT finished it. No distortion of lower symmetry was looked for, except any that an order of spins or orbitals brings, so the crystal may be unstable against one.", "The hull is built from a list of measured and predicted phases of these elements, in the same method. Most of those were relaxed by a learned potential and then loosely by DFT, which in a few left the potential's cell as it was.", "In our tests the cohesive energies of 22 transition metals missed by 0.4 eV per atom on average, and a compound carries its elements' errors in proportion.", "A label such as Li1 counts that element's sites, in the structure's order.", "The formation energy is relative to bcc Li, hcp Sc (ferromagnetic in r²SCAN, unlike the real metal; the moments lower that metal by about 40 meV per Sc atom), tetragonal In and orthorhombic S₈.", "Our list of phases has no other structure of this formula, so none was compared.", "The gap in r²SCAN is typically 20 to 30% too narrow, by our tests."], "caution": "Some of these results are doubtful; see the notes after them.", "values": {"formation_energy_eV_per_atom": -1.777, "energy_above_hull_meV_per_atom": 24, "cohesive_energy_eV_per_atom": 4.55, "band_gap_eV": 1.75, "density_g_per_cm3": 3.05, "volume_Å3_per_atom": 18.18, "magnetic_order": "none", "dimensions_of_bonding": 3, "is_polar": false, "nearest_neighbours_Å": {"Sc–S": 2.59, "In–S": 2.62, "Li–S": 2.64}, "neighbours": {"Li1": "6 S at 2.64 Å [LiS₆ octahedron]", "Li2": "6 S at 2.67 Å [LiS₆ octahedron]", "Sc": "6 S at 2.59 Å [ScS₆ octahedron]", "In": "6 S at 2.62 Å [InS₆ octahedron]", "S1": "3 Sc at 2.59 Å and 3 Li at 2.67 Å", "S2": "2 Sc at 2.59 Å, 1 In at 2.62 Å and 3 Li (1 at 2.64 and 2 at 2.67 Å)"}, "shortest_distances_of_other_pairs_Å": {"Li–Li": 3.71, "Sc–Sc": 3.71, "Sc–In": 3.71, "Li–Sc": 3.73, "Li–In": 3.73}, "lowest_mixture_of_other_formulas": [{"formula": "LiScS2", "space_group": "R-3m", "share_of_atoms": 0.75, "formation_energy_eV_per_atom": -2.023, "structure_is_from": "the Materials Project"}, {"formula": "LiInS2", "space_group": "Pna2_1", "share_of_atoms": 0.25, "formation_energy_eV_per_atom": -1.134, "structure_is_from": "the Materials Project"}], "energy_above_that_mixture_meV_per_atom": 24}, "structure": {"cell": {"a": 7.413, "c": 18.333}, "sites": [["Li", "3a", 0, 0, 0], ["Li", "9e", 0.5, 0, 0], ["Sc", "9d", 0.5, 0, 0.5], ["In", "3b", 0, 0, 0.5], ["S", "6c", 0, 0, 0.2459], ["S", "18h", 0.1649, 0.8351, 0.086]], "relaxed_in": "r²SCAN", "before_relaxation": {"source": "a calculated one from the Alexandria database", "space_group": "R-3m", "cell": {"a": 7.428, "c": 18.388}, "sites": [["Li", "3a", 0, 0, 0], ["Li", "9e", 0.5, 0, 0], ["Sc", "9d", 0.5, 0, 0.5], ["In", "3b", 0, 0, 0.5], ["S", "6c", 0, 0, 0.2461], ["S", "18h", 0.1643, 0.8357, 0.0855]]}}, "notes_on_the_results": {"notes": ["Through its 6 S, Li1 shares edges with 6 Li and 6 Sc, and corners with 6 In. Through its 6 S, Li2 shares edges with 6 Li, 4 Sc and 2 In, and corners with 6 Sc. Through its 6 S, Sc shares edges with 6 Li, 4 Sc and 2 In, and corners with 6 Li. Through its 6 S, In shares edges with 6 Li and 6 Sc, and corners with 6 Li.", "No moments survive from a start with parallel spins.", "Whether the band gap is direct is left open, since the calculated cell is nearly 4 copies of a smaller one, whose bands it folds together."]}, "run_times": {"relaxation_and_ground_state": ["The learned potential PET-MAD, first guess at the structure, which DFT may not use (16 atoms): 11 s on 4 vCPUs (AMD EPYC).", "r²SCAN single point, 2 runs (16 atoms): 12 s (5×5×5 k-mesh) and 15 s (3×3×3 k-mesh, spin-polarised) on 4 vCPUs (Intel Xeon).", "r²SCAN relaxation (16 atoms, 3×3×3 k-mesh, 4 steps): 11 s on 4 vCPUs (Intel Xeon).", "r²SCAN single point with band energies, 3 runs (16 atoms, 3×3×3 k-mesh): from 9 s (bands at 11 k-points) to 14 s (bands at 8 k-points) on 4 vCPUs (Intel Xeon), summing to 35 s.", "Together these used 5.6 vCPU-minutes."]}}